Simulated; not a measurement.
{"formula": "K2CaPaSe4", "space_group": "P2/m", "property": "refractive index and optical absorption", "method": {"name": "r²SCAN+rVV10 by independent particles, moved to HSE06's gap, without excitons, local fields, phonons or spin–orbit coupling", "program": "dft", "known_error": "We have no test on magnets, and in our tests on 54 other crystals with direct gaps over 1.2 eV, it missed the refractive index measured below the gap by 3% on average."}, "notes": ["Spin–orbit coupling, which is left out, splits a partly filled f shell, and may change the gap and this spectrum markedly.", "The onsets share the error of HSE06's gap. We have no test on such magnets, and in our tests on four magnetic dioxides of actinides HSE06 missed the measured gap by 0.3 eV on average.", "The remaining notes are on the crystal's structure and ground state.", "Few compounds of Pa have been made, so a missing competing phase is likelier than usual.", "A partly filled 5f shell has several states in r²SCAN, and a calculation can end in one that is up to 0.1 eV per atom above the lowest, with another gap and another ranking of the magnetic orders.", "r²SCAN puts the filled 5f levels of protactinium too high and the empty ones too low, so the real gap may be much wider than r²SCAN's.", "With spin–orbit coupling a gap in r²SCAN+rVV10 is usually too narrow, so it needn't be nearer the real one than the gap without.", "r²SCAN+rVV10 can choose the wrong magnetic order, or give one to a crystal that really has none."], "caution": "Some of these results are doubtful; see the notes after them.", "structure": {"cell": {"a": 7.356, "b": 4.294, "c": 7.917, "beta": 108.06}, "sites": [["K", "1a", 0, 0, 0], ["K", "1e", 0.5, 0.5, 0], ["Ca", "1f", 0, 0.5, 0.5], ["Pa", "1g", 0.5, 0, 0.5], ["Se", "2m", 0.2482, 0, 0.7087], ["Se", "2n", 0.2715, 0.5, 0.2897]], "relaxed_in": "r²SCAN+rVV10", "starting_structure": "a calculated one from the Alexandria database"}, "values": {"refractive_index_at_long_wavelengths": 2.13, "electronic_permittivity": 4.53, "refractive_index_at_589_nm": 2.22, "refractive_index_at_589_nm_by_polarisation": {"at 35° from c": 2.13, "along b": 2.25, "at 17° from a": 2.28}, "birefringence_at_long_wavelengths": 0.116, "birefringence_at_589_nm": 0.15, "abbe_number": null, "onset_of_direct_absorption_at_1_per_μm_eV": 2.47, "onset_above_band_gap_eV": 0.26, "onset_of_direct_absorption_at_10_per_μm_eV": 4.46, "direct_absorption_at_589_nm_per_μm": 0, "efficiency_of_an_ideal_solar_cell_0.5_μm_thick_by_direct_absorption_percent": 8.9}, "ground_state": {"method": "r²SCAN+rVV10", "program": "dft", "energy_above_hull_meV_per_atom": 3, "magnetic_order": "antiferromagnetic"}, "notes_on_the_results": {"notes": ["Every transition is moved up by 1.39 eV, which makes the least direct gap 2.22 eV, as in HSE06. That is also its band gap, to within 0.02 eV.", "The transition across r²SCAN+rVV10's least direct gap is forbidden or nearly so: its Kane energy 2|p|²/m is under 0.01 eV. The first transition at that point whose mean Kane energy is 1 eV or more lies 2.74 eV higher.", "Some polarisation reaches 1 per μm at 2.44 eV, and each has done so by 2.76 eV. But they don't all reach it at once until 4.06 eV.", "Up to 9 eV, the mean ε₂, smoothed by 0.1 eV, has peaks of 0.22 at 2.6 eV, 6.1 at 5.1 eV and 6.6 at 8.5 eV.", "The mean index rises by 0.0692 from 656 to 486 nm, for an Abbe number of 17.7, which doesn't count, since the crystal absorbs at or near those wavelengths.", "Sunlight (AM1.5G) offers 10.5 mA/cm² above the band gap of 2.21 eV, of which a film 500 nm thick on a mirror, with no reflection at its front, absorbs 5.1. With only the radiative loss of a perfect absorber with that gap, a film's efficiency would be 8.9%. That is as uncertain as the absorption near the edge.", "The shift exceeds the gap that it corrects, so the strength of the absorption near the edge is uncertain. Where that absorption is strong, the index is uncertain too, even at long wavelengths. In a magnet one shift for all transitions is crude, and those within an ion's own shell, which colour many such crystals, are missing. With Pa, spin–orbit coupling could lower the edge by anything from almost nothing to about 1.2 eV, and no value from this spectrum is corrected for that. If p, d or f levels of Pa form a band edge, spin–orbit coupling mixes them, which can brighten a weak or forbidden transition, though not one that parity forbids, and can shrink the spread between polarisations. r²SCAN+rVV10 misplaces the f levels of Pa, so the transitions from or to them are unreliable.", "The remaining notes are on the crystal's structure and ground state.", "The ground state's moments on protactinium are the spins alone, without the orbital moments that spin–orbit coupling brings. The real moments on protactinium, and their order, may be quite different, or they may vanish."]}, "run_times": {"this_property": ["HSE06 single point with band energies, 2 runs (16 atoms, 20 k-points, bands at 7 k-points, spin-polarised): 11 to 13 min each on 16 vCPUs.", "PBEsol+U single point, 3 runs (16 atoms, 6 k-points, spin-polarised): 14 to 76 s each on 4 vCPUs (Intel Xeon), summing to 2.2 min.", "PBEsol+U search for the lowest filling of the orbitals (16 atoms, 6 k-points, spin-polarised, light settings): 3.6 min on 4 vCPUs (Intel Xeon).", "r²SCAN+rVV10 single point with independent-particle optics, 2 runs (16 atoms, 90 k-points, spin-polarised): 77 s (1 k-point for the optics, 60 empty bands) and 34 min (118 empty bands, k·p interpolation between the k-points) on 16 vCPUs (Intel Xeon).", "Together these used 16 vCPU-hours."]}}